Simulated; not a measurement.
{"formula": "Mn3As", "space_group": "Cmcm", "property": "a calculation that gave no result", "of": {"calculation": "the vibrations' shifts with pressure"}, "method": {"name": "the vibrations' shifts with pressure, for the crystal as relaxed in r²SCAN", "program": "dft"}, "notes": ["The remaining notes are on the crystal's structure and ground state.", "r²SCAN can give a metal moments that are too large, or that the real one lacks, and can choose the wrong order.", "r²SCAN's large moments on Mn made several metals' volumes over 5% too large in our tests."], "structure": {"cell": {"a": 3.846, "b": 16.517, "c": 3.85}, "sites": [["Mn", "4c", 0, 0.0562, 0.25], ["Mn", "4c", 0, 0.4448, 0.25], ["Mn", "4c", 0, 0.8148, 0.25], ["As", "4c", 0, 0.6613, 0.25]], "relaxed_in": "r²SCAN", "starting_structure": "a calculated one from the Materials Project"}, "ground_state": {"method": "r²SCAN", "program": "dft", "energy_above_hull_meV_per_atom": 0, "magnetic_order": "antiferromagnetic"}, "notes_on_the_results": {"notes": ["No shifts with pressure are given, since the stress doesn't follow the strain smoothly, as happens near a transition."]}, "run_times": {"this_calculation": ["r²SCAN relaxation in a fixed cell, 8 runs (8 atoms, 720 k-points, spin-polarised): from 32 s (2 steps) to 66 s (3 steps) on 16 vCPUs (AMD EPYC), summing to 6.0 min."]}}